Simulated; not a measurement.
{"formula": "Zr2PdAl6", "space_group": "P-3m1", "property": "relaxed structure and formation energy", "method": {"name": "r²SCAN", "program": "dft", "known_error": "On alloys and other crystals with few anions or none in our tests, it missed measured formation enthalpies by 0.05 eV per atom and volumes by 1.5% on average. Its competing phases and elements may have used any of our builds. Put on one zero, their energies agreed within 0.13 meV per atom in nine of ten, but about one magnetic run in fifty ended in another state."}, "notes": ["A learned potential took the relaxation's first steps, and DFT finished it. No distortion of lower symmetry was looked for, except any that an order of spins or orbitals brings, so the crystal may be unstable against one.", "The hull is built from a list of measured and predicted phases of these elements, in the same method. Most of those were relaxed by a learned potential and then loosely by DFT, which in a few left the potential's cell as it was.", "In our tests the cohesive energies of 22 transition metals missed by 0.4 eV per atom on average, and a compound carries its elements' errors in proportion.", "The states at the Fermi level are averaged over about 0.1 eV.", "The formation energy is relative to ω-Zr (lower in r²SCAN than its usual form), fcc Pd (ferromagnetic in r²SCAN, unlike the real metal; the moments lower that metal by about 10 meV per Pd atom) and fcc Al.", "Our list of phases has no other structure of this formula, so none was compared."], "structure": {"cell": {"a": 5.638, "c": 5.597}, "sites": [["Zr", "2d", "1/3", "2/3", 0.1313], ["Pd", "1a", 0, 0, 0], ["Al", "6i", 0.1768, 0.8232, 0.6811]], "relaxed_in": "r²SCAN", "before_relaxation": {"source": "a calculated one from the Alexandria database", "space_group": "P-3m1", "cell": {"a": 5.674, "c": 5.612}, "sites": [["Zr", "2d", "1/3", "2/3", 0.1314], ["Pd", "1a", 0, 0, 0], ["Al", "6i", 0.1774, 0.8226, 0.681]]}}, "values": {"formation_energy_eV_per_atom": -0.558, "energy_above_hull_meV_per_atom": 85, "cohesive_energy_eV_per_atom": 4.67, "band_gap_eV": 0.0, "states_at_fermi_level_per_eV_per_atom": 0.23, "unenhanced_sommerfeld_coefficient_mJ_per_K2_per_mol_of_atoms": 0.53, "density_g_per_cm3": 4.86, "volume_Å3_per_atom": 17.12, "magnetic_order": "none", "dimensions_of_bonding": 3, "is_polar": false, "nearest_neighbours_Å": {"Pd–Al": 2.48, "Zr–Al": 2.95}, "neighbours": {"Zr": "12 Al (3 at 2.95, 6 at 3.01 and 3 at 3.44 Å), 3 Pd at 3.34 Å and 3 Zr at 3.57 Å", "Pd": "6 Al at 2.48 Å and 6 Zr at 3.34 Å [icosahedron]", "Al": "1 Pd at 2.48 Å, 6 Al (2 at 2.65, 2 at 2.66 and 2 at 2.99 Å) and 4 Zr (1 at 2.95, 2 at 3.01 and 1 at 3.44 Å)"}, "lowest_mixture_of_other_formulas": [{"formula": "ZrAl2", "space_group": "P6_3/mmc", "share_of_atoms": 0.5, "formation_energy_eV_per_atom": -0.607, "structure_is_from": "the Materials Project"}, {"formula": "Pd2Al3", "space_group": "P-3m1", "share_of_atoms": 0.278, "formation_energy_eV_per_atom": -0.804, "structure_is_from": "the Materials Project"}, {"formula": "ZrAl3", "space_group": "I4/mmm", "share_of_atoms": 0.222, "formation_energy_eV_per_atom": -0.525, "structure_is_from": "the Materials Project"}], "energy_above_that_mixture_meV_per_atom": 85}, "notes_on_the_results": {"notes": ["No lower state came from starting with parallel spins.", "Its electrons could fill whole bands, but these overlap the next by at least 0.80 eV."]}, "run_times": {"relaxation_and_ground_state": ["The learned potential PET-MAD, first guess at the structure, which DFT may not use (9 atoms): 15 s on 4 vCPUs (AMD EPYC).", "r²SCAN single point, 5 runs (9 atoms): from 6 s (336 k-points, light settings) to 11 s (336 k-points, spin-polarised, light settings) on 4 vCPUs (AMD EPYC), summing to 45 s.", "r²SCAN relaxation (9 atoms, 336 k-points, 5 steps): 8 s on 16 vCPUs (AMD EPYC).", "r²SCAN single point with band energies (9 atoms, 336 k-points, bands at 162 k-points): 7 s on 16 vCPUs (AMD EPYC).", "Together these used 8.0 vCPU-minutes."]}}